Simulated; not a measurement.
{"formula": "LaPdAgSn2", "space_group": "I-4m2", "property": "plasma frequency and Fermi velocity", "method": {"name": "r²SCAN", "program": "The DFT code and BoltzTraP2 26.3.1", "known_error": "In our tests on 28 metals, its plasma frequencies missed the measured ones by 13% in the median and were mostly too high, most of all in the magnets Fe and FeSn, at 1.7 and 2.6 times the measured."}, "notes": ["BoltzTraP2 interpolated the bands from 153 irreducible k-points. The sums over the Fermi surface are at 300 K, without spin–orbit coupling. The plasma frequency is Drude's, unscreened. All electrons are taken to have one mean free path λ, which isn't calculated. Correlations that make electrons heavier are left out."], "values": {"plasma_frequency_eV": 5.19, "rms_fermi_velocity_1e5_m_per_s": 8.09, "resistivity_times_mean_free_path_1e-16_ohm_m2": 15.3, "lowest_plasma_frequency_eV": 4.61, "highest_plasma_frequency_eV": 6.19, "resistivity_times_mean_free_path_along_best_axis_1e-16_ohm_m2": 11.0, "resistivity_times_mean_free_path_along_worst_axis_1e-16_ohm_m2": 19.1}, "structure": {"cell": {"a": 4.607, "c": 11.219}, "sites": [["La", "2a", 0, 0, 0], ["Pd", "2c", 0, 0.5, 0.25], ["Ag", "2d", 0, 0.5, 0.75], ["Sn", "4e", 0, 0, 0.3751]], "relaxed_in": "r²SCAN", "starting_structure": "a guess, made by putting other elements into a structure that a learned potential had relaxed, and scaling its cell"}, "ground_state": {"method": "r²SCAN", "program": "dft", "energy_above_hull_meV_per_atom": 56, "magnetic_order": "none"}, "notes_on_the_results": {"notes": ["The plasma frequency is 4.61 eV in the ab plane and 6.19 along c, with a root mean square of 5.19. On their own k-mesh, these sums have 0.38 states per eV and atom at the Fermi level.", "The resistivity times λ is 19.1 × 10⁻¹⁶ Ω m² in the ab plane and 11.0 along c, with a harmonic mean of 15.3.", "The remaining notes are on the crystal's structure and ground state.", "The crystal lies 56 meV per atom above another structure of this formula, one from OQMD in space group P4/nmm."]}, "run_times": {"this_property": ["r²SCAN single point with band energies, 3 runs (5 atoms, 400 k-points): from 13 s (bands at 66 k-points) to 39 s (bands at 320 k-points) on 4 vCPUs, summing to 70 s.", "BoltzTraP2, band interpolation and Boltzmann transport, 2 runs (5 atoms, 3 bands): 7 s (66 irreducible k-points) and 8 s (153 irreducible k-points) on 4 vCPUs (AMD EPYC).", "Together these used 5.7 vCPU-minutes."]}}